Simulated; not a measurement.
{"formula": "TaNbSi2As2", "space_group": "P4mm", "property": "surface energy and work function", "of": {"face": "(1 0 1)", "terminations": ["As, with Si at 0.37 Å beneath it as cut", "As, with Si at 0.36 Å beneath it as cut"]}, "method": {"name": "r²SCAN on a slab", "program": "dft", "known_error": "In our r²SCAN tests, work functions were 0.2 eV too low on average and up to 0.7 (37 faces of 16 crystals), and five elements' mean surface energies within 21% of measurement; compounds' are untested."}, "notes": ["The surface stress is rough: in our test on one face of a metal, it went from 0.8 to 1.9 N/m with the mesh and the thickness.", "The slab's two sides differ, so its energy and stress are their means, and any pair of numbers is in the order of the terminations.", "The slab is bare and stoichiometric. A learned potential (PET-OMat) chose its cut and starting positions, from which r²SCAN relaxed it, with its middle held. A reconstruction may have been missed, and no other thickness was tried.", "The values leave out spin–orbit coupling."], "structure": {"cell": {"a": 3.502, "c": 7.893}, "sites": [["Ta", "1a", 0, 0, 0], ["Nb", "1b", 0.5, 0.5, 0.4911], ["Si", "2c", 0.5, 0, 0.7462], ["As", "1a", 0, 0, 0.3582], ["As", "1b", 0.5, 0.5, 0.1322]], "relaxed_in": "r²SCAN", "starting_structure": "a calculated one from the Open Quantum Materials Database", "slab": {"atoms": 30, "thickness_A": 16.0, "surface_cell": {"a": 3.5, "b": 8.64, "gamma": 90.0}}}, "values": {"mean_surface_energy_J_per_m2": 1.92, "work_function_eV": [5.02, 5.01], "mean_tensile_surface_stress_averaged_over_directions_N_per_m": 2.2, "outer_atoms_move_out_from_slab_middle_A": [{"As": -0.1}, {"As": -0.09}]}, "ground_state": {"method": "r²SCAN", "program": "dft", "energy_above_hull_meV_per_atom": 0, "magnetic_order": "none"}, "notes_on_the_results": {"notes": ["The cut breaks 6.6 Nb–As (2.69 Å), 6.6 Si–Si (2.48 Å), 6.6 Ta–As (2.69 Å), 3.3 Nb–Nb (3.50 Å), 3.3 Nb–Si (2.67 Å), 3.3 Ta–Si (2.66 Å) and 3.3 Ta–Ta (3.50 Å) bonds per nm², besides 6.6 As–As (3.05 Å) contacts, for the two new faces together.", "Another cut of this face gives 1.97 J/m², as the mean of its two sides."]}, "run_times": {"this_property": ["The learned potential PET-OMat, first guess at the structure, which DFT may not use (6 atoms): 9 s on 4 vCPUs (AMD EPYC).", "The learned potential PET-OMat, screening and relaxations of candidate slabs, 3 runs (at most 112 atoms): from 38 s (1 face) to 2.6 min (12 faces) on 16 vCPUs (AMD EPYC), summing to 4.0 min.", "r²SCAN relaxation in a fixed cell, 5 runs (cell with vacuum): from 18 s (12 atoms, 121 k-points, 5 steps) to 96 s (60 atoms, 30 k-points, 7 steps) on 16 vCPUs, summing to 5.4 min.", "r²SCAN single point, 4 runs: from 30 s (6 atoms, 2,304 k-points) to 89 s (6 atoms, 2,352 k-points) on 4 vCPUs (Intel Xeon), summing to 3.6 min.", "r²SCAN single point, 6 runs: from 26 s (12 atoms, 1,216 k-points) to 3.0 min (48 atoms, 64 k-points, cell with vacuum) on 16 vCPUs, summing to 8.2 min.", "Together these used 4.9 vCPU-hours.", "These runs were for 5 cuts of its faces together."]}}